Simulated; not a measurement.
{"formula": "W3MoSe4S4", "space_group": "P-6m2", "property": "refractive index and optical absorption", "method": {"name": "r²SCAN+rVV10 by independent particles, moved to HSE06's gap, without excitons, local fields, phonons or spin–orbit coupling", "program": "dft", "known_error": "In our tests on 54 crystals with direct gaps over 1.2 eV, it missed the refractive index measured below the gap by 3% on average, while Abbe numbers were about a quarter too high, and absorption near the edge was often only half the measured."}, "notes": ["Local fields would lower the index and the absorption most for light polarised perpendicular to its layers. In our tests on four layered semiconductors, that index less the one within the layers was 0.2 to 0.6 too high, so a large birefringence may be half the real one, and a small one many times too small or of the wrong sign. If p, d or f levels of W form a band edge, spin–orbit coupling mixes them, which can brighten a weak or forbidden transition, though not one that parity forbids, and can shrink the spread between polarisations.", "The onsets share the error of HSE06's gap. In our tests on 150 semiconductors to which it gave 1 to 4 eV, HSE06 missed the measured gap by 0.3 eV on average, and was up to about 1 eV too narrow in ionic ones.", "The remaining notes are on the crystal's structure and ground state.", "With spin–orbit coupling a gap in r²SCAN+rVV10 is usually too narrow, so it needn't be nearer the real one than the gap without."], "caution": "Some of these results are doubtful; see the notes after them.", "values": {"refractive_index_at_long_wavelengths": 3.45, "electronic_permittivity": 11.9, "refractive_index_at_589_nm": 4.35, "refractive_index_at_589_nm_by_polarisation": {"across c": 4.82, "along c": 3.2}, "birefringence_at_long_wavelengths": 0.722, "birefringence_at_589_nm": 1.624, "abbe_number": null, "onset_of_direct_absorption_at_1_per_μm_eV": 1.99, "onset_above_band_gap_eV": 0.78, "onset_of_direct_absorption_at_10_per_μm_eV": 2.24, "direct_absorption_at_589_nm_per_μm": 7.9, "efficiency_of_an_ideal_solar_cell_0.5_μm_thick_by_direct_absorption_percent": 13.6}, "structure": {"cell": {"a": 3.232, "c": 25.639}, "sites": [["W", "1a", 0, 0, 0], ["W", "2h", "1/3", "2/3", 0.2501], ["Mo", "1b", 0, 0, 0.5], ["Se", "2h", "1/3", "2/3", 0.0659], ["Se", "2h", "1/3", "2/3", 0.4344], ["S", "2g", 0, 0, 0.19], ["S", "2g", 0, 0, 0.3103]], "relaxed_in": "r²SCAN+rVV10", "starting_structure": "a calculated one from the Alexandria database"}, "ground_state": {"method": "r²SCAN+rVV10", "program": "dft", "energy_above_hull_meV_per_atom": 14, "magnetic_order": "none"}, "notes_on_the_results": {"notes": ["Every transition is moved up by 0.28 eV, which makes the least direct gap 1.27 eV, as in HSE06. The band gap in HSE06 is 1.21 eV, and without phonons nothing is absorbed between the two.", "The transition across r²SCAN+rVV10's least direct gap, at K, is weak: its Kane energy 2|p|²/m is 0.03 eV, as a mean over polarisations (0.04 across c and 0.00 along c). That is summed over the 2 transitions within about 0.03 eV of the lowest. The first transition at that point whose mean Kane energy is 1 eV or more lies 0.74 eV higher.", "Direct absorption that is under 1 per μm, but can still matter in a thick piece, begins at the least direct gap of 1.27 eV.", "Some polarisation reaches 1 per μm at 1.99 eV, and at 2.58 eV all of them do, a spread of 0.59 eV. By axis, it is first reached at 1.99 eV across c and 2.58 eV along c.", "Up to 8 eV, the mean ε₂, smoothed, has peaks of 15 at 3.6 eV and 13 at 5.4 eV.", "Light of 589 nm lies above the direct gap, so the index there is the real part of a complex one, which we haven't tested and which can change fast with the wavelength. The mean index rises by 0.3099 from 656 to 486 nm, for an Abbe number of 10.8, which doesn't count, since the crystal absorbs at or near those wavelengths.", "Sunlight (AM1.5G) offers 39.5 mA/cm² above the band gap of 1.21 eV, of which a film 500 nm thick on a mirror, with no reflection at its front, absorbs 16.6 by direct transitions. With only the radiative loss of a perfect absorber with that gap, a film's efficiency would be 13.6%.", "Spin–orbit coupling, which is left out, narrows the least direct gap by 0.30 eV, and may move the onsets by as much. The absorption at 589 nm could then be much stronger. A solar cell's efficiency could be far from this one.", "The remaining notes are on the crystal's structure and ground state.", "The crystal's relaxation began in space group P3m1 with 12 atoms in the primitive cell, and ended within 0.03 Å of the higher symmetry of space group P-6m2.", "At its size, the gap in r²SCAN+rVV10 is typically 20 to 40% too narrow, by our tests, and can be under half the real one."]}, "run_times": {"this_property": ["HSE06 single point with band energies (12 atoms, 162 k-points, bands at 1 k-point): 96 s on 16 vCPUs (AMD EPYC).", "HSE06 single point (12 atoms, 162 k-points): 1.8 min on 16 vCPUs (AMD EPYC).", "r²SCAN+rVV10 single point with independent-particle optics, 2 runs (12 atoms, 242 k-points): 54 s (1 k-point for the optics, 38 empty bands) and 15 min (66 empty bands) on 4 vCPUs (AMD EPYC).", "Together these used 2.0 vCPU-hours."]}}